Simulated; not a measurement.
{"material": "amorphous Si₅₄Al₄₆ oxynitride with 11% N", "family": "silicate glasses and oxynitrides", "design": {"base": "Si", "second": "Al", "second_percent": 46, "third": null, "third_percent": 0, "fourth": null, "fourth_percent": 0, "nitrogen": 11}, "nominal_atomic_percent": {"Al": 17.18, "N": 6.89, "O": 55.76, "Si": 20.17}, "method": "One cell of this glass, which learned potentials quenched from the melt and DFT then relaxed. One cell's values scatter about the glass's. Springs kept the hot anions from pairing. So fast a quench leaves more disorder than a real glass has, and the composition may really crystallise or unmix. VASP then calculated the cells in r²SCAN+rVV10 at one k-point, without spin. A cell counts as relaxed if no force is over 0.15 eV/Å. A learned potential proposes how the ions follow a strain or a field, and directions in which it slides are pinned. That can leave one cell's modulus a fifth too high. The moduli are Voigt's averages, an upper bound. Neighbours are counted within 1.32 times the cation's usual distance to its three nearest anions, and their means are over the cations. The mean bond length averages each kind of bond's median. The formation energy is from the elements' crystals and molecules, whose runs had their own cutoff and k-meshes, with no correction. The electrons' responses are plain r²SCAN's. The spectrum is of independent electrons on a finer mesh, with the empty bands raised by HSE06's shift. Tauc's line is fitted where α is 30,000 to 200,000 per cm, and no gap is given where it ends well below the cells' lowest transitions. The index is at 633 nm, from ε∞ in a finite field, with that spectrum's dispersion.", "check_against_measurements": {"summary": "Against measurements on dense films and bulk glasses of oxides and oxynitrides, this method's mean error, and its root-mean-square error in a change, were: density 1% low and 5% (45 cases); Young's modulus 18% low and 21% (29 cases); index 1% high and 3% (34 cases); dielectric constant κ 3% low and 37% (76 cases); Tauc gap 13% low and 23% (31 cases, and 1 with no value). Over amorphous materials of all sorts, they were 1% high and 2% for 50 bond lengths, and 1% high and 13% for 53 coordination numbers. No formation energy or thermal conductivity was compared.", "properties": {"density": {"bar": "met", "least_change_taken_as_resolved": "12%"}, "Young's modulus": {"bar": "missed, with an error in a change of 21% (23% among films), against a bar of 11% and 64% for predicting no change", "least_change_taken_as_resolved": "26%"}, "refractive index": {"bar": "missed, with an error in a change of 4.1% among films, against a bar of 3.5% and 19% for predicting no change", "least_change_taken_as_resolved": "7%"}, "dielectric constant κ": {"bar": "missed, with an error in a change of 37% (45% among films), against a bar of 15% and 90% for predicting no change", "least_change_taken_as_resolved": "45%"}, "Tauc gap": {"bar": "missed, with an error in a change of 23%, against a bar of 9% and 39% for predicting no change", "least_change_taken_as_resolved": "26%"}, "mean bond length": {"bar": "missed, with an error in a change of 2.7% among films, against a bar of 2% and 22% for predicting no change", "least_change_taken_as_resolved": "4%"}, "mean coordination number": {"bar": "missed, with an error in a change of 13% (15% among films), against a bar of 10% and 69% for predicting no change", "least_change_taken_as_resolved": "17%"}}}, "atoms_in_the_cell": {"Al": 17, "N": 7, "O": 55, "Si": 20}, "density_g_per_cm3": 2.709, "youngs_modulus_gpa": 112.007, "mean_coordination": 4.216, "mean_bond_length_angstrom": 1.732, "formation_energy_ev_per_atom": -2.797, "static_dielectric_constant": 6.078, "refractive_index": 1.618, "tauc_gap_ev": 5.939, "bulk_modulus_gpa": 85.905, "shear_modulus_gpa": 43.661, "electronic_dielectric_constant": 2.581, "hse06_gap_between_levels_at_gamma_ev": 5.377, "failures": [], "structure_from_the_learned_potential": {"cubic_cell_side_angstrom": 10.7, "positions_angstrom": {"Al": [[0.851, 2.4, 7.626], [4.431, 3.044, 5.566], [3.198, 4.436, 8.096], [3.058, 0.926, 0.831], [10.41, 2.408, 10.024], [5.826, 9.65, 9.251], [7.192, 9.623, 4.728], [9.427, 7.786, 3.363], [3.142, 5.483, 5.151], [7.278, 2.596, 3.628], [0.908, 9.011, 0.776], [10.019, 0.812, 5.175], [6.183, 0.198, 1.34], [4.772, 8.839, 0.734], [3.56, 1.364, 8.62], [2.261, 0.362, 5.704], [6.144, 7.754, 2.888]], "N": [[0.527, 9.238, 9.693], [6.55, 8.878, 1.375], [7.113, 1.152, 2.549], [10.164, 7.557, 5.082], [10.002, 5.489, 7.045], [3.899, 4.018, 3.945], [7.205, 2.097, 7.648]], "O": [[8.796, 10.479, 4.085], [7.908, 8.637, 6.078], [4.336, 4.566, 9.366], [0.121, 3.691, 8.808], [9.168, 6.413, 2.34], [9.924, 1.547, 2.799], [3.94, 2.162, 10.322], [0.257, 1.174, 8.837], [9.727, 8.104, 7.779], [4.751, 4.174, 1.285], [4.287, 7.959, 2.099], [4.602, 1.947, 6.982], [9.829, 4.944, 4.371], [1.863, 5.516, 8.168], [6.46, 0.13, 5.937], [1.038, 10.643, 4.37], [10.082, 4.042, 1.851], [4.61, 8.598, 9.787], [3.873, 4.496, 6.469], [10.641, 8.877, 2.454], [3.42, 9.738, 5.564], [7.76, 4.378, 6.179], [8.566, 2.107, 5.085], [8.856, 8.271, 10.388], [8.725, 2.24, 10.066], [3.011, 5.825, 2.537], [2.515, 0.333, 9.894], [8.108, 4.406, 8.748], [6.979, 10.559, 10.387], [0.744, 2.195, 0.715], [10.509, 6.441, 9.547], [5.356, 8.228, 6.743], [1.934, 7.647, 0.955], [6.193, 2.77, 5.081], [2.181, 8.329, 3.486], [1.445, 5.549, 5.334], [2.152, 0.151, 7.543], [5.125, 0.297, 8.44], [7.144, 8.93, 8.475], [8.943, 10.282, 1.288], [1.76, 10.328, 1.715], [4.506, 10.59, 1.043], [1.298, 3.004, 3.295], [3.1, 1.842, 4.938], [3.346, 1.868, 2.253], [7.757, 8.263, 3.578], [5.701, 6.028, 2.967], [2.494, 2.76, 8.111], [7.78, 4.078, 2.988], [0.552, 1.802, 6.046], [7.343, 6.516, 7.459], [6.321, 3.03, 10.178], [5.562, 8.891, 4.256], [10.021, 10.17, 6.324], [3.847, 7.045, 5.06]], "Si": [[4.485, 5.038, 2.638], [8.679, 0.497, 2.595], [5.932, 0.993, 7.171], [7.578, 2.921, 9.182], [1.268, 9.614, 3.155], [1.277, 10.561, 8.932], [0.208, 2.712, 2.156], [2.786, 7.391, 2.282], [9.151, 4.916, 2.888], [9.604, 8.633, 6.269], [8.334, 5.26, 7.391], [4.414, 8.496, 5.408], [0.312, 5.346, 8.43], [4.816, 3.551, 10.492], [10.08, 8.012, 9.325], [10.595, 5.907, 5.438], [7.897, 9.33, 0.436], [2.865, 2.677, 3.512], [6.87, 8.016, 7.222], [7.53, 2.808, 6.129]]}}, "structure_relaxed_by_dft": {"cubic_cell_side_angstrom": 10.7, "positions_angstrom": {"Al": [[0.86, 2.4, 7.628], [4.435, 3.048, 5.576], [3.199, 4.443, 8.099], [3.06, 0.926, 0.835], [10.42, 2.414, 10.029], [5.823, 9.644, 9.243], [7.189, 9.639, 4.724], [9.419, 7.79, 3.358], [3.145, 5.487, 5.154], [7.268, 2.585, 3.628], [0.9, 9.012, 0.774], [10.022, 0.813, 5.178], [6.175, 0.188, 1.341], [4.757, 8.82, 0.726], [3.563, 1.366, 8.624], [2.248, 0.378, 5.708], [6.14, 7.765, 2.886]], "N": [[0.532, 9.231, 9.686], [6.539, 8.863, 1.363], [7.111, 1.129, 2.562], [10.158, 7.553, 5.076], [10.004, 5.478, 7.039], [3.908, 4.019, 3.95], [7.218, 2.095, 7.653]], "O": [[8.809, 10.478, 4.094], [7.906, 8.644, 6.069], [4.335, 4.578, 9.373], [0.124, 3.69, 8.806], [9.156, 6.413, 2.342], [9.93, 1.54, 2.79], [3.943, 2.163, 10.327], [0.265, 1.18, 8.845], [9.727, 8.093, 7.768], [4.756, 4.173, 1.291], [4.284, 7.956, 2.105], [4.611, 1.965, 7.0], [9.824, 4.938, 4.367], [1.865, 5.526, 8.172], [6.462, 0.135, 5.937], [1.033, 10.653, 4.367], [10.084, 4.042, 1.852], [4.612, 8.58, 9.777], [3.874, 4.504, 6.471], [10.641, 8.871, 2.457], [3.409, 9.754, 5.555], [7.747, 4.38, 6.176], [8.573, 2.103, 5.084], [8.86, 8.272, 10.384], [8.735, 2.245, 10.076], [3.012, 5.821, 2.542], [2.516, 0.339, 9.899], [8.111, 4.41, 8.747], [6.973, 10.554, 10.387], [0.762, 2.198, 0.715], [10.499, 6.435, 9.544], [5.357, 8.25, 6.737], [1.928, 7.644, 0.957], [6.192, 2.762, 5.085], [2.177, 8.327, 3.49], [1.447, 5.546, 5.324], [2.161, 0.163, 7.545], [5.123, 0.297, 8.441], [7.148, 8.931, 8.472], [8.937, 10.269, 1.291], [1.759, 10.33, 1.712], [4.497, 10.575, 1.038], [1.303, 3.001, 3.298], [3.101, 1.853, 4.953], [3.356, 1.858, 2.265], [7.754, 8.284, 3.569], [5.705, 6.037, 2.975], [2.499, 2.768, 8.117], [7.773, 4.066, 2.983], [0.562, 1.795, 6.047], [7.34, 6.518, 7.451], [6.323, 3.032, 10.173], [5.557, 8.9, 4.254], [10.026, 10.17, 6.326], [3.842, 7.051, 5.065]], "Si": [[4.492, 5.039, 2.643], [8.683, 0.487, 2.6], [5.938, 0.997, 7.175], [7.588, 2.922, 9.187], [1.265, 9.616, 3.157], [1.28, 10.559, 8.935], [0.212, 2.71, 2.155], [2.782, 7.388, 2.285], [9.141, 4.911, 2.885], [9.601, 8.633, 6.262], [8.334, 5.262, 7.385], [4.405, 8.511, 5.405], [0.312, 5.345, 8.427], [4.819, 3.554, 10.493], [10.078, 8.008, 9.315], [10.594, 5.904, 5.432], [7.889, 9.319, 0.434], [2.872, 2.679, 3.518], [6.872, 8.021, 7.214], [7.535, 2.807, 6.132]]}}, "run_times": ["melt and quench on the learned potential PET-MAD-S 1.6 (with VASP's single points, to correct its pressure), 6 runs (99 to 102 atoms): 5,809 to 8,549 s each on 4 vCPUs (AMD EPYC).", "r²SCAN+rVV10 relaxation in VASP, 6 runs (99 to 102 atoms): 184 to 722 s each on 16 vCPUs (AMD EPYC, Intel Xeon).", "r²SCAN response to a field in VASP, 4 runs (99 atoms): 986 to 1,253 s each on 16 vCPUs (AMD EPYC).", "r²SCAN+rVV10 force constants in VASP, 4 runs (99 atoms): 358 to 582 s each on 16 vCPUs (AMD EPYC, Intel Xeon).", "r²SCAN+rVV10 elastic constants in VASP, 6 runs (99 to 102 atoms): 699 to 1,250 s each on 16 vCPUs (AMD EPYC, Intel Xeon).", "HSE06 levels in VASP, 4 runs (99 atoms): 75 to 199 s each on 16 vCPUs (AMD EPYC, Intel Xeon).", "r²SCAN optical spectrum in VASP, 4 runs (99 atoms): 374 to 767 s each on 16 vCPUs (AMD EPYC, Intel Xeon)."]}